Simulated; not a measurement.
{"formula": "Ta3N5", "space_group": "Cmcm", "property": "an insulator's gap by self-consistent GW, with excitons in the screening", "method": {"name": "QSGW with the vertex, starting from the crystal as relaxed in r²SCAN", "program": "VASP 6.6.1; our DFT code", "as_run": ["QSGW with the vertex, by VASP on top of our DFT code's G₀W₀, on the structure that r²SCAN relaxed in our DFT code, without spin–orbit coupling or phonons. Starting from HSE06, the levels and orbitals are iterated in both G and the screening, first plainly and then with the attraction between electrons and holes in the screening."], "by_quantity": ["band gap, least direct gap: QSGW with the vertex"], "in_general": "Quasiparticle self-consistent GW, with a vertex that adds the attraction between electrons and holes to its screening, and so removes most of plain QSGW's excess. A like method missed measured gaps by 0.3 eV on average over 101 crystals (Großmann and colleagues, 2025). Spin–orbit coupling and phonons, which both narrow gaps, are left out. Our DFT code calculates the first step and VASP the further cycles. Our own scripts extrapolate the first step in plane waves and k-points, add the cycles' change, corrected for their coarse mesh, and interpolate onto denser bands.", "caveats": ["The vertex's step is from 12 k-points, with 40 filled bands and 20 empty ones. The numerical error is about ±0.17 eV, its largest part from the vertex's bands and cycles."]}, "notes": ["QSGW with the vertex, by VASP on top of our DFT code's G₀W₀, on the structure that r²SCAN relaxed in our DFT code, without spin–orbit coupling or phonons. Starting from HSE06, the levels and orbitals are iterated in both G and the screening, first plainly and then with the attraction between electrons and holes in the screening.", "The attraction between electrons and holes makes the electrons screen more strongly, and that is what narrows the gap.", "Spin–orbit coupling on Ta can narrow the gap by tenths of an eV or more where its p or d states form a band edge, above all a degenerate one."], "values": {"band_gap_by_QSGW_with_the_vertex_in_eV": 2.57, "least_direct_gap_by_QSGW_with_the_vertex_in_eV": 2.8}, "structure": {"cell": {"a": 3.873, "b": 10.261, "c": 10.296}, "sites": [["Ta", "4c", 0, 0.1968, 0.25], ["Ta", "8f", 0, 0.1333, 0.56], ["N", "4c", 0, 0.763, 0.25], ["N", "8f", 0, 0.047, 0.1188], ["N", "8f", 0, 0.3079, 0.0741]], "relaxed_in": "r²SCAN", "starting_structure": "a measured one from the Crystallography Open Database"}, "notes_on_the_results": {"notes": ["Band gap by QSGW with the vertex: 2.57 eV, indirect, from a point near k = (0.29, 0, 0) to the zone-boundary point k = (0, 1, 0). The least direct gap is 2.80 eV, at a point near k = (0, 0.5, 0). Here k is in the reciprocal axes of the conventional cell.", "Between the two edge states HSE06 gives a gap of 2.26 eV, one step of GW from it gives 2.40, QSGW gives 2.68 and QSGW with the vertex gives 2.57."], "on_the_method": {"uncertainty_of_the_calculation": {"band gap": "0.17 eV"}}}, "run_times": {"this_calculation": ["Our DFT code, G₀W₀@HSE06 quasiparticle energies with their ground state (16 atoms, 12 k-points, 528 bands, 100 eV screening cutoff): 7.5 min on 4 vCPUs (AMD EPYC).", "Our DFT code, G₀W₀@HSE06 quasiparticle energies with their ground state (16 atoms, 24 k-points, 528 bands, 100 eV screening cutoff): 4.3 min on 16 vCPUs (AMD EPYC).", "Our DFT code, G₀W₀@r²SCAN quasiparticle energies with their ground state, 3 runs (16 atoms, 4 k-points): from 34 s (528 bands, 100 eV screening cutoff) to 5.3 min (1,090 bands, 165 eV screening cutoff) on 4 vCPUs (AMD EPYC), summing to 7.9 min.", "Our DFT code, G₀W₀@r²SCAN quasiparticle energies with their ground state (16 atoms, 4 k-points, 2,053 bands, 260 eV screening cutoff): 11 min on 16 vCPUs (Intel Xeon).", "Our DFT code, r²SCAN single point with band energies (16 atoms, 48 k-points, bands at 9 k-points): 10 s on 4 vCPUs (AMD EPYC)."]}}